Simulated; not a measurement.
{"formula": "LiTlP2O7", "space_group": "P2_1", "property": "relaxed structure and formation energy", "method": {"name": "r²SCAN", "program": "our DFT code", "known_error": "On oxides and halides in our tests, it missed measured formation enthalpies by 0.07 eV per atom and volumes by 1% on average. Its competing phases and elements may have used any of our builds. Put on one zero, their energies agreed within 0.13 meV per atom in nine of ten, but about one magnetic run in fifty ended in another state."}, "notes": ["A learned potential took the relaxation's first steps, and DFT finished it. No distortion of lower symmetry was looked for, except any that an order of spins or orbitals brings, so the crystal may be unstable against one.", "The values with spin–orbit coupling rest on a further run, with no atom moved. All the others leave it out. In our tests on six compounds, our DFT code and VASP differed by 0.01 eV per atom on average in the coupling's effect on the formation energy.", "The hull is built from a list of measured and predicted phases of these elements, in the same method. Most of those were relaxed by a learned potential and then loosely by DFT, which in a few left the potential's cell as it was.", "Without spin–orbit coupling, which lowers free atoms of Tl, Pb, Bi and Po, the cohesive energy is too high.", "A label such as P1 counts that element's sites, in the structure's order.", "The formation energy is relative to bcc Li, hcp Tl, black P (measured enthalpies usually start from red P or else from white P, which lies higher) and O₂ molecules.", "Our list of phases has no other structure of this formula, so none was compared.", "The gap in r²SCAN is typically 20 to 30% too narrow, by our tests."], "structure": {"cell": {"a": 4.908, "b": 8.637, "c": 7.219, "beta": 110}, "sites": [["Li", "2a", 0.1867, 0, 0.1589], ["Tl", "2a", 0.2149, 0.3543, 0.2385], ["P", "2a", 0.1887, 0.0644, 0.5753], ["P", "2a", 0.4103, 0.6737, 0.0384], ["O", "2a", 0.0962, 0.5528, 0.3865], ["O", "2a", 0.1503, 0.1347, 0.3744], ["O", "2a", 0.2283, 0.5268, 0.0057], ["O", "2a", 0.227, 0.8207, 0.0046], ["O", "2a", 0.3321, 0.9063, 0.5943], ["O", "2a", 0.383, 0.1687, 0.0772], ["O", "2a", 0.3974, 0.184, 0.7308]], "relaxed_in": "r²SCAN", "before_relaxation": {"source": "a guess, made by putting other elements into another crystal's structure, and relaxing or resizing it with learned potentials", "space_group": "P2_1", "cell": {"a": 4.941, "b": 8.66, "c": 7.209, "beta": 109.46}, "sites": [["Li", "2a", 0.1891, 0, 0.1567], ["Tl", "2a", 0.211, 0.3537, 0.2361], ["P", "2a", 0.2016, 0.063, 0.5769], ["P", "2a", 0.4069, 0.6726, 0.0388], ["O", "2a", 0.0775, 0.5527, 0.3787], ["O", "2a", 0.1615, 0.1315, 0.3744], ["O", "2a", 0.2253, 0.5262, 0.002], ["O", "2a", 0.226, 0.8197, 0.0028], ["O", "2a", 0.3432, 0.9047, 0.5948], ["O", "2a", 0.3785, 0.1681, 0.0707], ["O", "2a", 0.414, 0.182, 0.7286]]}}, "values": {"formation_energy_eV_per_atom": -2.088, "energy_above_hull_meV_per_atom": 0, "cohesive_energy_eV_per_atom": 4.84, "band_gap_eV": 3.12, "gap_is_direct": false, "least_direct_gap_eV": 3.38, "density_g_per_cm3": 4.45, "volume_Å3_per_atom": 13.07, "magnetic_order": "none", "formation_energy_with_spin_orbit_eV_per_atom": -2.077, "band_gap_with_spin_orbit_eV": 3.12, "least_direct_gap_with_spin_orbit_eV": 3.39, "dimensions_of_bonding": 3, "is_polar": true, "nearest_neighbours_Å": {"P–O": 1.52, "Li–O": 1.95, "Tl–O": 2.18}, "neighbours": {"Li": "4 O at 1.95 to 2.00 Å [LiO₄, with angles of 89 to 163°]", "Tl": "6 O at 2.18 to 2.29 Å [TlO₆ octahedron, angles 76 to 111°]", "P1 and P2": "4 O at 1.52 to 1.61 Å", "O1 and O5": "1 P at 1.52 Å and 1 Tl at 2.18 to 2.20 Å (P–O–Tl 124 to 126°)", "O2, O3, O4 and O6": "1 P at 1.52 to 1.53 Å, 1 Li at 1.95 to 2.00 Å and 1 Tl at 2.21 to 2.29 Å", "O7": "2 P at 1.61 Å (134° apart)"}, "shortest_distances_of_other_pairs_Å": {"Li–Tl": 3.11}, "lowest_mixture_of_other_formulas": [{"formula": "TlPO4", "space_group": "Cmcm", "share_of_atoms": 0.545, "formation_energy_eV_per_atom": -1.764, "structure_is_from": "the Materials Project"}, {"formula": "LiPO3", "space_group": "P2/c", "share_of_atoms": 0.455, "formation_energy_eV_per_atom": -2.458}], "energy_above_that_mixture_meV_per_atom": -8}, "notes_on_the_results": {"notes": ["Through its 4 O, Li shares edges with 2 Tl, and corners with 4 P. Through its 6 O, Tl shares edges with 2 Li, and corners with 6 P. Through its 4 O, P1 shares corners with 1 Li, 3 Tl and 1 P (P–O–P 134°). Through its 4 O, P2 shares corners with 3 Li, 3 Tl and 1 P (P–O–P 134°).", "The relaxed crystal is itself among the listed phases, one built by analogy with a form of LiInP₂O₇.", "No moments survive from a start with parallel spins.", "The band gap is indirect, from the zone-boundary point k = (0.5, 0, −0.5) to Γ. The least direct gap lies at Γ. Here k is in the reciprocal axes of the conventional cell."]}, "run_times": {"relaxation_and_ground_state": ["The learned potential PET-MAD, first guess at the structure, which DFT may not use (22 atoms): 20 s on 4 vCPUs (AMD EPYC).", "Our DFT code, r²SCAN single point, 2 runs (22 atoms): 20 s (24 k-points) and 43 s (40 k-points, spin-polarised) on 4 vCPUs (Intel Xeon).", "Our DFT code, r²SCAN single point (22 atoms, 144 k-points): 13 s on 16 vCPUs (AMD EPYC).", "Our DFT code, r²SCAN relaxation (22 atoms, 40 k-points, 7 steps): 14 s on 16 vCPUs (AMD EPYC).", "Our DFT code, r²SCAN single point with band energies, 2 runs (22 atoms, 40 k-points): 14 s (bands at 26 k-points) and 22 s (bands at 86 k-points) on 16 vCPUs (Intel Xeon).", "Our DFT code, r²SCAN+SOC single point with band energies (22 atoms, 24 k-points, bands at 14 k-points): 13 s on 16 vCPUs (AMD EPYC).", "Together these used 26 vCPU-minutes."]}}